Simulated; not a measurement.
{"formula": "NdPt2", "space_group": "Fd-3m", "property": "surface energy and work function", "of": {"face": "(3 3 1)", "terminations": ["Pt, with Nd at 0.22 Å beneath it as cut", "Nd, with 3 Pt at 0.67 Å beneath it as cut"]}, "method": {"name": "r²SCAN on a slab", "program": "our DFT code", "known_error": "In our r²SCAN tests, work functions were 0.2 eV too low on average and up to 0.7 (37 faces of 16 crystals), and five elements' mean surface energies within 21% of measurement; compounds' are untested."}, "notes": ["The surface stress is rough: in our test on one face of a metal, it went from 0.8 to 1.9 N/m with the mesh and the thickness.", "The cut breaks 32.0 Nd–Pt (3.22 Å), 13.7 Pt–Pt (2.74 Å) and 7.6 Nd–Nd (3.36 Å) bonds per nm², for the two new faces together.", "The slab's two sides differ, so its energy and stress are their means, and any pair of numbers is in the order of the terminations.", "The slab is bare and stoichiometric. A learned potential (PET-OMat) chose its cut and starting positions, from which r²SCAN relaxed it, with its middle held. A reconstruction may have been missed, and no other thickness was tried.", "The values leave out spin–orbit coupling.", "The remaining notes are on the crystal's structure and ground state.", "Nd is calculated as trivalent, with its 4f electrons held in the core, so their moment and levels are left out. Its PAW file is pslibrary's, regenerated with an added f projector that was set by agreement with VASP.", "The ground state's values with spin–orbit coupling are our DFT code's without it, plus the changes that VASP finds in r²SCAN, since our DFT code can't add it with our PAW files that hold 4f electrons in the core."], "structure": {"origin_choice": 2, "cell": {"a": 7.757}, "sites": [["Nd", "8a", 0.125, 0.125, 0.125], ["Pt", "16d", 0.5, 0.5, 0.5]], "relaxed_in": "r²SCAN", "starting_structure": "a measured one from the Crystallography Open Database", "slab": {"atoms": 36, "thickness_A": 10.7, "surface_cell": {"a": 5.48, "b": 12.26, "gamma": 77.1}}}, "values": {"mean_surface_energy_J_per_m2": 1.51, "work_function_eV": [3.62, 3.35], "mean_tensile_surface_stress_averaged_over_directions_N_per_m": 1.7, "outer_atoms_move_out_from_slab_middle_A": [{"Pt": -0.27}, {"Nd": -0.17}]}, "ground_state": {"method": "r²SCAN", "program": "our DFT code", "energy_above_hull_meV_per_atom": 0, "magnetic_order_without_4f_moments": "none"}, "notes_on_the_results": {"notes": ["Another cut of this face gives 1.51 J/m²."]}, "run_times": {"this_property": ["The learned potential PET-OMat, first guess at the structure, which DFT may not use (6 atoms): 9 s on 4 vCPUs (AMD EPYC).", "The learned potential PET-OMat, screening and relaxations of candidate slabs, 3 runs (at most 112 atoms): from 60 s (1 face) to 3.5 min (7 faces) on 16 vCPUs (AMD EPYC), summing to 6.3 min.", "Our DFT code, r²SCAN relaxation in a fixed cell, 6 runs (cell with vacuum): from 20 s (18 atoms, 49 k-points, 4 steps) to 3.3 min (72 atoms, 14 k-points, 6 steps) on 16 vCPUs (AMD EPYC), summing to 8.8 min.", "Our DFT code, r²SCAN single point, 10 runs: from 19 s (18 atoms, 100 k-points, cell with vacuum) to 2.6 min (72 atoms, 30 k-points, cell with vacuum) on 16 vCPUs (AMD EPYC), summing to 11 min.", "Our DFT code, r²SCAN single point (6 atoms, 1,500 k-points): 45 s on 4 vCPUs (AMD EPYC).", "Together these used 7.1 vCPU-hours.", "These runs were for 6 cuts of its faces together."]}}